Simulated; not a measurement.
{"formula": "Y2ScP3", "space_group": "I4/mmm", "property": "orbital make-up of the electronic states", "method": {"name": "r²SCAN, with Löwdin's projections of the states", "program": "our DFT code", "known_error": "In our tests on 61 crystals, our DFT code and VASP agreed within 0.05 eV on a centre and 1 point on a share nine times in ten, but another choice of orbitals often changes a share by 10 to 60% of itself, and typically moves a centre by 0.1 eV, or by 0.3 for an early metal's d and 0.7 for a metal's p."}, "notes": ["Our DFT code projects the states on free atoms' orbitals, made orthogonal by Löwdin's method, and our own script averages over energy, so counts and shares are approximate.", "A shell's centre is the mean energy of the middle 80% of its filled states, over all its element's atoms, and its marks are the means around their 10% and 90% points. Its count includes its share of the bonds, so a formally empty shell has one too.", "Energies are from the Fermi level, and states are counted down to −17 eV. A shell may have gaps between its marks, so its centre is a mean and needn't be a level. Weight in a distant band can pull a mark far out, and the centre too.", "Densities of states are of both spins, and are converged to about 5%, except beside narrow peaks and in dips. Those at the Fermi level are averaged over about 0.1 eV, so beside a steep edge they take in its tail.", "The rest of the states lies in shells that aren't named, such as most elements' outer s, or in no orbital, as between the atoms. Most metals' empty p shells aren't projected on, so their neighbours' counts and shares take in part of that weight.", "The d shells of Y and Sc are wide enough to take in part of the neighbours' states, so their weight in the filled states and at the Fermi level can be too high."], "structure": {"cell": {"a": 3.948, "c": 16.673}, "sites": [["Y", "4e", 0, 0, 0.3344], ["Sc", "2a", 0, 0, 0], ["P", "2b", 0, 0, 0.5], ["P", "4e", 0, 0, 0.1624]], "relaxed_in": "r²SCAN", "starting_structure": "a calculated one from the Alexandria database"}, "values": {"filled_shells": {"Y 4d": {"electrons_per_atom": 2.0, "centre_eV": null, "lower_mark_eV": null, "upper_mark_eV": -1.3}, "Sc 3d": {"electrons_per_atom": 1.7, "centre_eV": null, "lower_mark_eV": null, "upper_mark_eV": -1.2}, "P 3p": {"electrons_per_atom": 4.0, "centre_eV": -2.29, "lower_mark_eV": -3.7, "upper_mark_eV": -1.2}}, "states_at_the_fermi_level_per_eV_per_atom": 0.084, "mean_states_per_eV_per_atom_in_ranges_from_the_fermi_level": {"−1.5 to 0 eV": 0.36, "−0.3 to 0 eV": 0.077, "0 to 0.3 eV": 0.082, "0 to 1.5 eV": 0.19}, "shares_at_the_fermi_level_percent": {"P 3p": 46, "Y 4d": 34, "Sc 3d": 17, "the rest": 3}, "states_at_the_fermi_level_per_eV_per_atom_of_its_element": {"Y 4d": 0.085, "Sc 3d": 0.086, "P 3p": 0.077}}, "ground_state": {"method": "r²SCAN", "program": "our DFT code", "energy_above_hull_meV_per_atom": 38, "magnetic_order": "none"}, "notes_on_the_results": {"notes": ["Part of Y 4d lies far down, among the s bands, which pull its lower mark down to −9.3 eV, and can pull its centre too, which comes out at −3.03 eV, so neither is given as a value.", "Part of Sc 3d lies far down, among the s bands, which pull its lower mark down to −6.8 eV, and can pull its centre too, which comes out at −2.23 eV, so neither is given as a value.", "Within 1.5 eV of the Fermi level the density of states, per eV and atom and averaged over about 0.1 eV, is highest (0.94) at the lower end of that range. Within 1.5 eV of the Fermi level it is lowest (0.076) at −0.10 eV."]}, "run_times": {"this_property": ["Our DFT code, r²SCAN single point with density of states (6 atoms, 9×9×9 k-mesh, 17×17×17 k-mesh for the density of states): 15 s on 16 vCPUs (Intel Xeon)."]}}